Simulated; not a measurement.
{"formula": "NbMnRu2", "space_group": "Fm-3m", "property": "optical response and colour of a metal", "method": {"name": "r²SCAN", "program": "dft", "known_error": "In our tests on 21 metals, its reflectance near 633 nm missed the measured one by 4 percentage points in the median, but by 19 to 28 in copper, TiN and AuAl₂, and in an earlier test by 38 in VN."}, "notes": ["The spectrum is that of independent particles, without local fields or spin–orbit coupling. The free electrons' damping isn't calculated, but taken as 0.1 eV. The transitions between bands are smeared by 0.1 eV, and their lifetimes, which would smooth peaks and dips, are left out.", "A reflectance is a flat surface's at normal incidence, and the colour is that of its mirror reflection in daylight. They and ε are means over polarisations. The film is free-standing and has that mean ε, and the sunlight is AM1.5G. The sphere is far smaller than the wavelength, and a value for a range is a mean over photon energy.", "These are the figures of the magnetic order that is given, and can change much with that order. The plasma energy and colour can be far off if the moments are false. Its magnetic order, with its orbitals, has less symmetry than the structure, and so adds to any difference between polarisations. Domains, or warmth, would average that part out.", "The lowest plasmon is taken as the first energy at which ε₁ rises through zero with an ε₂ under 2, or under 5 if that zero is sharp. The strongest peak of energy loss can lie far higher. Over 8 eV ε₁ often grazes zero, so the plasmon can be many eV wide, and another zero could have counted. Its energy hasn't been tested against measurement.", "The remaining notes are on the crystal's structure and ground state.", "r²SCAN can give a metal moments that are too large, or that the real one lacks, and can choose the wrong order."], "caution": "The crystal's structure or ground state is in some doubt; see the notes after the results.", "values": {"unscreened_plasma_energy_of_free_electrons_eV": 4.06, "lowest_plasmon_eV": 10.25, "interband_onset_eV": null, "reflectance_percent": {"450 nm": 61, "550 nm": 58, "633 nm": 56, "650 nm": 56}, "permittivity_at_633_nm": {"ε1": 13, "ε2": 30}, "interband_ε2": {"0.5 eV": 55, "0.75 eV": 37, "1 eV": 28, "1.25 eV": 30, "1.5 eV": 33, "2 eV": 31, "3 eV": 31, "5 eV": 12}, "colour_CIELAB": {"L*": 81, "a*": -1, "b*": -3, "C*": 3}, "sunlight_absorbed_by_an_opaque_piece_percent": 40, "daylight_through_a_10_nm_film_percent": 12, "width_of_hyperbolic_range_eV": null, "absorption_of_a_small_sphere_in_water_um2_per_um3": {"400 to 700 nm": 7.2, "700 to 1350 nm": 3.4}, "mean_interband_ε2_from_800_to_2500_nm": 34}, "structure": {"cell": {"a": 6.186}, "sites": [["Nb", "4a", 0, 0, 0], ["Mn", "4b", 0.5, 0.5, 0.5], ["Ru", "8c", 0.25, 0.25, 0.25]], "relaxed_in": "r²SCAN", "starting_structure": "a calculated one from the Materials Project"}, "ground_state": {"method": "r²SCAN", "program": "dft", "energy_above_hull_meV_per_atom": 0, "magnetic_order": "antiferromagnetic", "kind_of_order_is_decided_in_this_method": false}, "notes_on_the_results": {"notes": ["The free electrons' plasma energy is 4.06 eV (4.1 at 39° from a, 4.1 at 37° from b and 4.0 at 55° from c). The mean ε₁ first rises through zero at 0.86 eV, but with an ε₂ of 34 that is too damped to count as a plasmon. The lowest zero that is sharp, or has little loss, is the plasmon at 10.25 eV.", "Up to 8 eV, the mean ε₂ of the transitions between bands has a local peak of 37 at 2.5 eV. It is already over 1 at 0.3 eV, the lowest energy that is looked at, so no onset is given. A clear window, in which it stays under 1 just above the plasmon, is looked for only where the plasmon lies under 5 eV.", "At 633 nm, depending on the polarisation, the reflectance runs from 55 to 58%, a contrast of 3 points.", "The absorption of a small sphere of it in water has no strong, clear peak between 0.5 and 5 eV, but rises to 37 μm² per μm³ by 5 eV. The sphere's plasmon needs ε₁ near −3.5 and a small ε₂.", "From 2.52 eV to 2.79 eV, ε₁ is negative for one polarisation and positive for another, and that is the widest of several such stretches. But to count as hyperbolic it has to be larger in size than ε₂ in both, and no such range is 0.05 eV wide. Within that stretch it comes nearest at 2.64 eV, where ε is −3.6 + 31i at 55° from b and 4.8 + 37i at 37° from a.", "The order of its spins splits polarisations that the structure makes alike, so its contrast between polarisations and any hyperbolic range may owe something to that order, and aren't given as values.", "The remaining notes are on the crystal's structure and ground state.", "The magnetic order is undecided, since the lowest states are too close to rank with confidence.", "In its magnetic order, a distortion strains the crystal by up to 0.5%, which is averaged out in the structure that is given."]}, "run_times": {"this_property": ["r²SCAN single point with independent-particle optics (8 atoms, 2,048 k-points, 138 bands, k·p interpolation between the k-points, spin-polarised): 93 s on 16 vCPUs (AMD EPYC)."]}}